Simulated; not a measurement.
{"formula": "BaDy2CoO5", "space_group": "Immm", "property": "Bader charges", "method": {"name": "r²SCAN+U (U = 2.3 eV on Co), with Bader's analysis of the density", "program": "our DFT code", "known_error": "In our tests on ten compounds of lanthanides with 4f in the core, our DFT code's charge on the lanthanide was 0.03 to 0.08 e higher than VASP's, and no other element's differed by more."}, "notes": ["A Bader charge is not an oxidation state: in a salt it's usually smaller, and in an alloy it also counts how the atoms share the space.", "Our own script averages the atoms' charges, and gives any maximum of the density on a bond between two like atoms of a non-metal or metalloid to those atoms.", "The remaining notes are on the crystal's structure and ground state.", "A real form can lie above another if it is made at high pressure or temperature. DFT can also misrank two forms, as r²SCAN puts rutile above anatase, and hcp Co above bcc.", "Dy is calculated as trivalent, with its 4f electrons held in the core, so their moment and levels are left out. Its PAW file is pslibrary's, regenerated with an added f projector that was set by agreement with VASP.", "In our tests on oxides, the gap in r²SCAN with a U missed measured ones by 0.5 eV on average, and was about as often too wide as too narrow.", "r²SCAN+U can choose the wrong magnetic order, or give one to a crystal that really has none."], "caution": "The crystal's structure or ground state is in some doubt; see the notes after the results.", "values": {"mean_charges_e": {"Ba": 1.55, "Dy": 2.13, "Co": 1.31, "O": -1.42}, "mean_basin_volumes_Å3": {"Ba": 23.1, "Dy": 13.3, "Co": 8.7, "O": 13.1}}, "structure": {"cell": {"a": 3.747, "b": 5.772, "c": 11.476}, "sites": [["Ba", "2a", 0, 0, 0], ["Dy", "4j", 0.5, 0, 0.2965], ["Co", "2c", 0.5, 0.5, 0], ["O", "2d", 0.5, 0, 0.5], ["O", "8l", 0, 0.241, 0.3491]], "relaxed_in": "r²SCAN+U (U = 2.3 eV on Co)", "starting_structure": "a measured one from the Crystallography Open Database"}, "ground_state": {"method": "r²SCAN+U", "program": "our DFT code", "energy_above_hull_meV_per_atom": 12, "magnetic_order_without_4f_moments": "antiferromagnetic"}, "notes_on_the_results": {"notes": ["The remaining notes are on the crystal's structure and ground state.", "The crystal lies 12 meV per atom above another structure of this formula, one from the Materials Project in space group Pnma."]}, "run_times": {"this_property": ["Our DFT code, r²SCAN+U single point with Bader charges (18 atoms, 180 k-points, spin-polarised): 28 s on 16 vCPUs (AMD EPYC)."]}}